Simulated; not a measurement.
{"series": "Si2H6* → 2 SiH3* on NbSi₂(10-12)", "what_changes": "the layer that covers the face", "about": "These values are gathered from the members' own records, and the series may have further members that aren't given here. A pair of members is compared in the methods that have both. The methods disagree on it if two put it in opposite orders, each by more than any stated margin, and it's otherwise too close to tell if one is within that margin. Signs are counted likewise. A percentage is null where the mean size is within the margin. Agreement between methods doesn't show that they're right.", "quantities": [{"quantity": "the top above the free molecule, in eV", "methods_and_checks": ["Plane-wave PAW DFT. rev-vdW-DF2 made the structures and vibrations, from starts that learned potentials proposed, and r²SCAN+rVV10, optB88-vdW and RPBE are single points on those structures. optB88-vdW is close kin to rev-vdW-DF2, so their agreement shows little. RPBE has no dispersion, so it binds large fragments too weakly, to the slab and to each other. A star marks what is adsorbed. Energies are electronic, with no zero-point energy unless they say so. PET-MAD ran with D3 dispersion. A covered cell keeps its whole layer, and no barrier to getting through that is counted. Against 15 barriers of small molecules on Ru, Rh, Ir and NiAl, derived from measurements (three are those of functionals that match molecular beams, one of them RPBE), the mean absolute error was 0.41 eV (46% of the mean size) in rev-vdW-DF2, 0.50 (55%) in r²SCAN+rVV10, 0.35 (39%) in optB88-vdW and 0.16 (18%) in RPBE. On average rev-vdW-DF2 put the 7 from the gas 0.56 eV (77%) too low, the 5 splittings on the surface 0.29 eV (31%) too low and the 3 recombinations 0.28 eV (22%) too high. In rev-vdW-DF2, 29 differences between them of over 0.2 eV (0.87 on average) were 58% off, and 86% had the right sign. So rev-vdW-DF2 missed our pass mark (0.2 eV and 25%, with differences under 50% off and 85% right in sign). RPBE met it. Trends between faces are barely tested. No measured case had a halogen, a precursor or a large ligand, or was on Mo or a silicide. That check is of clean faces. Among spectators only two values were checked, water's binding among O on Ru and CO's barrier to burning among O on Rh (with 0.44 of a layer, against the measured 0.5), and the mean absolute error was 0.18 eV (20% of the mean size) in rev-vdW-DF2, 0.33 (37%) in r²SCAN+rVV10, 0.18 (21%) in optB88-vdW and 0.27 (30%) in RPBE. These are too few for a pass."], "members": [{"member": "none", "note": "The saddle's mode hardly changes the reacting Si–Si distance, so it's mainly another motion, such as a turn, a slide or an approach to the slab.", "rev-vdW-DF2": -0.75, "r²SCAN+rVV10": -0.77, "optB88-vdW": -0.53, "RPBE": 0.19}, {"member": "N(CH3)2*, 6 in the cell, or 3.9 a nm²", "note": "The Si–Si distance is already 3.21 Å in the minimum before this saddle, which is past what counts as a bond. Its own record lists doubts. ", "rev-vdW-DF2": -0.18, "r²SCAN+rVV10": -0.42, "optB88-vdW": 0.11, "RPBE": 1.47}, {"member": "I*, 8 in the cell, or 5.2 a nm²", "note": "On the lowest proposed path DFT found no saddle, and its products relaxed straight back to the reactants. The path may rise further, so the barrier is a lower bound for it. Its own record lists doubts. ", "rev-vdW-DF2": 1.11, "r²SCAN+rVV10": 1.31, "optB88-vdW": 1.12, "RPBE": 2.36}, {"member": "Br*, 10 in the cell, or 6.5 a nm²", "note": "On the lowest proposed path DFT couldn't converge this step's saddle, so the barrier is only an estimate, which may be too high or too low. Its own record lists doubts. ", "rev-vdW-DF2": 1.27, "r²SCAN+rVV10": 1.46, "optB88-vdW": 1.38, "RPBE": 2.69}, {"member": "Cl*, 14 in the cell, or 9.1 a nm²", "note": "On the lowest proposed path DFT couldn't converge this step's saddle, so the barrier is only an estimate, which may be too high or too low. Its own record lists doubts. ", "r²SCAN+rVV10": 1.39, "optB88-vdW": 1.21, "RPBE": 2.78}, {"member": "Si*, 21 in the cell, or 13.7 a nm²", "note": "Its own record lists doubts. ", "rev-vdW-DF2": 0.51, "r²SCAN+rVV10": 0.49, "optB88-vdW": 0.51, "RPBE": 1.44}]}]}